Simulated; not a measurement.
{"material": "amorphous SiO₂/largely crystalline HfO₂ with an oxide layer of 50% Be and 50% Ce", "family": "dipole layers between amorphous silica and largely crystalline hafnia", "design": {"dopant": "Be", "codopant": "Ce", "share": 50}, "added_cations_1e14_per_cm2": {"Be": 3.63, "Ce": 3.63}, "method": "Learned potentials made this structure. NEP89 quenched the two films, and PET-MAD relaxed them, and then, with every mass set to 25 u, melted the middle of the stack at 5000 K, held it at 3200 K for 4.5 ps, cooled it to 1400 K in 9 ps and then to 100 K, and relaxed it. r²SCAN at 500 eV (PAW, Γ point, dipole correction) then relaxed it for up to 12 steps, towards 0.12 eV/Å. Atoms tagged 0 stayed where the potentials put them, and those tagged 2 moved as one body. The undoped stacks' and crystalline oxides' values were calculated beforehand in the DFT code, with the same PAW files. A threshold shift is the vacuum step of a blank, which is the same stack with a layer of HfO₂, less this stack's.", "check_against_measurements": "This method missed its check: for six elements, differences between mean shifts were 0.32 V off, where 0.25 was allowed and predicting no change gives 0.44. That supports a large change's direction, and not its size. The other quantities are unchecked. No measured shift was compared for Be. No measured shift was compared for Ce.", "limits": "There is no silicon channel, gate metal or fixed charge, and the layer was put at the interface by hand. The potentials have no explicit long-range electrostatics. PET-MAD's energies favour large dipoles more than r²SCAN's do, so it probably exaggerates differences between layers. The slab's free faces can set its gap. The melt's height is fixed by an assumed volume for each oxide, which the added thickness mostly repeats.", "note": "This is one small glass. Its step scatters from glass to glass by 0.6 to 1.2 V, depending on the layer, so only the mean of many is a prediction. A state's shares are as the DFT code divides it among the atoms, and another division would give other shares.", "zero_of_the_shifts": "The blank only adds HfO₂ to HfO₂, which should shift nothing, yet its vacuum step lies 0.26 ± 0.05 V from that of the stack with no layer, for an unknown cause. So the zero of these shifts is unsure by about that much, and those from the blank were mostly more negative than the measured ones.", "threshold_shift_of_all_cells_V": {"mean": -0.338, "standard_error": 0.061, "cells": 125, "mean_from_the_stack_with_no_layer": -0.088}, "r2SCAN": {"vacuum_step_hafnia_less_silica_eV": -1.766, "slab_gap_eV": 1.213, "highest_filled_state_shares": {"Si": 0.03, "O": 0.93, "Hf": 0.01, "Ce": 0.02, "Be": 0.01}, "lowest_empty_state_shares": {"Si": 0.0, "O": 0.03, "Hf": 0.0, "Ce": 0.96, "Be": 0.0}, "threshold_shift_V": 0.348, "largest_force_left_eV_per_angstrom": 0.104, "dopants": {"Be": {"effective_coordination_number": 3.63, "oxygen_bond_angstrom": 1.618, "share_of_its_oxygens_on_Si": 0.53, "share_of_its_oxygens_on_Hf": 0.47}, "Ce": {"effective_coordination_number": 4.01, "oxygen_bond_angstrom": 2.186, "share_of_its_oxygens_on_Si": 0.41, "share_of_its_oxygens_on_Hf": 0.47}}, "Si_O_Si_bridges": 41, "oxygens_on_one_Si": 14, "O_O_bonds": 0}, "structure_from_the_learned_potentials": {"cell_angstrom": [10.5, 10.5, 29.0], "elements": "Si O O Si Si Si Si O O Si Si O Si O O O O O O Si O O Si O O O O Si O Si O Si O O O O O O Si O O O Si O Si O Si Si O Si O Si Si O O Si O O O O O O O Si O Si O O O O O O O O O Hf Hf Hf O O O Hf O Hf O Hf O Hf Hf Hf O O O Hf O O Hf Hf O O Hf Hf O O O Hf O O Hf O O Hf O O O O O Hf Hf O O Hf O O Hf O O Hf Hf O O O O O O O O O O O Hf O O O Ce O O O Ce Be O O Be O Be O O O Ce O O Be O Ce", "tags": "00011000001101010111011001100101111101110100111110001101111001001010101012121222221222212211211211212121112211121121212211221222211121121121112211111111111111111111", "positions_angstrom": [[0.76, 0.581, 6.108], [4.452, 4.374, 8.274], [8.65, 3.185, 6.997], [4.86, 3.607, 11.784], [9.838, 5.283, 10.555], [4.683, 7.5, 6.808], [5.706, 1.906, 6.201], [0.191, 9.733, 6.815], [2.17, 0.05, 5.456], [8.631, 1.666, 6.408], [6.225, 7.31, 10.706], [4.557, 7.57, 10.6], [9.533, 9.768, 7.957], [1.048, 3.649, 13.692], [4.379, 6.017, 6.195], [0.629, 4.526, 11.262], [1.183, 1.844, 7.033], [1.783, 2.115, 11.618], [8.654, 5.255, 11.611], [8.484, 1.421, 12.396], [5.341, 3.475, 5.936], [5.746, 10.365, 9.697], [5.701, 4.52, 14.31], [3.704, 10.429, 7.711], [3.813, 7.754, 8.164], [2.83, 10.294, 11.934], [10.262, 6.868, 10.187], [9.352, 4.511, 7.601], [2.787, 3.875, 6.297], [1.923, 4.421, 14.907], [4.206, 8.718, 5.817], [1.627, 9.389, 12.616], [10.286, 9.562, 9.364], [5.3, 5.809, 15.22], [5.588, 3.129, 15.113], [7.906, 0.687, 11.052], [7.197, 1.58, 5.658], [7.087, 8.655, 10.934], [3.21, 4.381, 9.338], [6.234, 6.443, 12.046], [8.646, 0.603, 7.651], [3.65, 3.936, 10.79], [1.56, 3.396, 7.245], [2.054, 3.38, 8.79], [3.265, 7.38, 9.606], [1.257, 10.126, 14.004], [0.399, 8.372, 10.285], [3.156, 1.295, 11.391], [2.004, 8.302, 9.972], [7.62, 7.162, 7.956], [9.89, 1.242, 5.415], [4.726, 0.668, 8.741], [6.618, 10.186, 11.083], [4.38, 2.048, 12.277], [8.622, 8.436, 7.953], [0.688, 3.17, 12.151], [6.945, 6.694, 9.375], [3.688, 1.304, 9.859], [6.298, 3.892, 11.242], [9.582, 4.357, 9.197], [0.354, 4.46, 6.966], [0.309, 9.105, 11.734], [4.675, 0.869, 5.481], [4.265, 4.461, 6.65], [9.72, 2.464, 12.132], [3.661, 10.243, 6.086], [2.668, 5.886, 9.515], [8.454, 5.859, 7.372], [4.568, 4.514, 13.122], [5.608, 1.663, 7.818], [7.218, 2.106, 13.129], [6.298, 7.531, 7.069], [2.686, 1.083, 18.954], [6.598, 1.479, 23.583], [7.644, 5.136, 19.299], [5.16, 1.478, 22.057], [6.58, 1.18, 17.631], [10.415, 4.973, 22.053], [6.272, 10.227, 21.77], [9.042, 4.972, 23.521], [3.746, 6.733, 21.578], [10.41, 1.477, 22.054], [10.169, 5.003, 19.886], [5.157, 8.479, 22.063], [3.744, 10.231, 21.575], [7.745, 10.226, 23.155], [9.004, 3.218, 21.57], [3.903, 6.816, 19.389], [7.748, 6.726, 23.155], [7.748, 3.223, 23.153], [4.048, 8.907, 14.618], [2.085, 8.828, 16.695], [3.786, 8.483, 23.535], [0.691, 4.951, 18.037], [0.736, 4.794, 15.998], [8.998, 6.728, 21.57], [4.019, 10.192, 19.496], [8.966, 10.203, 19.361], [1.346, 8.478, 23.582], [10.144, 6.798, 17.914], [2.495, 6.728, 23.159], [0.91, 1.638, 18.223], [6.281, 3.226, 21.762], [1.185, 1.12, 16.303], [10.161, 1.516, 19.914], [3.828, 3.0, 19.274], [1.031, 3.225, 21.762], [6.603, 4.974, 23.583], [2.557, 10.287, 15.484], [7.163, 4.744, 13.659], [7.986, 5.474, 16.33], [2.497, 3.225, 23.156], [10.343, 6.448, 13.885], [10.02, 3.184, 17.945], [1.024, 6.727, 21.769], [2.684, 8.616, 19.457], [1.022, 10.229, 21.769], [8.831, 6.772, 19.473], [2.493, 10.229, 23.159], [9.038, 8.478, 23.525], [7.315, 3.088, 17.783], [5.752, 1.131, 14.035], [3.788, 1.478, 23.531], [3.753, 3.224, 21.574], [8.609, 3.172, 19.392], [6.273, 6.728, 21.771], [1.351, 4.975, 23.582], [10.409, 8.478, 22.055], [5.164, 4.975, 22.058], [9.192, 2.748, 15.166], [7.637, 1.32, 19.535], [10.16, 8.404, 19.976], [8.994, 10.228, 21.568], [4.609, 4.885, 19.701], [4.986, 1.472, 19.982], [6.598, 8.477, 23.585], [1.996, 3.488, 18.631], [8.419, 0.25, 17.458], [1.345, 1.481, 23.584], [7.682, 8.438, 19.069], [1.097, 8.275, 18.284], [0.239, 10.137, 18.282], [3.792, 4.976, 23.527], [9.038, 1.472, 23.528], [9.226, 4.884, 14.529], [4.736, 2.64, 17.528], [2.199, 6.314, 18.43], [5.839, 10.287, 12.508], [6.348, 5.041, 17.378], [7.154, 5.032, 11.994], [9.009, 0.289, 13.449], [5.124, 8.445, 20.027], [6.105, 8.462, 18.669], [5.408, 7.056, 18.057], [1.309, 6.749, 13.654], [4.044, 1.137, 15.282], [2.162, 7.867, 12.922], [2.421, 5.85, 14.27], [4.321, 7.221, 13.666], [5.493, 9.973, 18.112], [3.035, 3.603, 15.637], [4.199, 2.653, 15.93], [6.833, 0.733, 15.638], [9.354, 0.819, 15.436]]}, "structure_after_r2SCAN": {"cell_angstrom": [10.5, 10.5, 29.0], "elements": "Si O O Si Si Si Si O O Si Si O Si O O O O O O Si O O Si O O O O Si O Si O Si O O O O O O Si O O O Si O Si O Si Si O Si O Si Si O O Si O O O O O O O Si O Si O O O O O O O O O Hf Hf Hf O O O Hf O Hf O Hf O Hf Hf Hf O O O Hf O O Hf Hf O O Hf Hf O O O Hf O O Hf O O Hf O O O O O Hf Hf O O Hf O O Hf O O Hf Hf O O O O O O O O O O O Hf O O O Ce O O O Ce Be O O Be O Be O O O Ce O O Be O Ce", "tags": "00011000001101010111011001100101111101110100111110001101111001001010101012121222221222212211211211212121112211121121212211221222211121121121112211111111111111111111", "positions_angstrom": [[0.76, 0.581, 6.108], [4.452, 4.374, 8.274], [8.65, 3.185, 6.997], [4.947, 3.513, 11.747], [9.909, 5.262, 10.54], [4.683, 7.5, 6.808], [5.706, 1.906, 6.201], [0.191, 9.733, 6.815], [2.17, 0.05, 5.456], [8.631, 1.666, 6.408], [6.26, 7.284, 10.693], [4.598, 7.534, 10.602], [9.533, 9.768, 7.957], [1.24, 3.531, 13.617], [4.379, 6.017, 6.195], [0.707, 4.492, 11.237], [1.183, 1.844, 7.033], [1.844, 2.022, 11.557], [8.744, 5.235, 11.617], [8.623, 1.353, 12.362], [5.341, 3.475, 5.936], [5.773, 10.378, 9.7], [5.859, 4.394, 14.293], [3.704, 10.429, 7.711], [3.813, 7.754, 8.164], [2.931, 10.207, 11.916], [10.32, 6.842, 10.163], [9.352, 4.511, 7.601], [2.787, 3.875, 6.297], [2.111, 4.239, 14.859], [4.206, 8.718, 5.817], [1.778, 9.234, 12.585], [10.293, 9.54, 9.37], [5.456, 5.674, 15.201], [5.785, 3.003, 15.107], [8.01, 0.637, 11.02], [7.197, 1.58, 5.658], [7.128, 8.623, 10.902], [3.225, 4.361, 9.349], [6.292, 6.394, 12.032], [8.646, 0.603, 7.651], [3.728, 3.914, 10.789], [1.56, 3.396, 7.245], [2.054, 3.38, 8.79], [3.298, 7.359, 9.608], [1.461, 9.873, 14.035], [0.444, 8.351, 10.266], [3.226, 1.216, 11.379], [2.049, 8.302, 9.95], [7.62, 7.162, 7.956], [9.89, 1.242, 5.415], [4.726, 0.668, 8.741], [6.695, 10.168, 11.046], [4.461, 1.966, 12.24], [8.622, 8.436, 7.953], [0.794, 3.112, 12.086], [6.958, 6.66, 9.368], [3.694, 1.293, 9.837], [6.388, 3.819, 11.218], [9.582, 4.357, 9.197], [0.354, 4.46, 6.966], [0.418, 9.019, 11.749], [4.675, 0.869, 5.481], [4.265, 4.461, 6.65], [9.808, 2.453, 12.084], [3.661, 10.243, 6.086], [2.697, 5.868, 9.559], [8.454, 5.859, 7.372], [4.704, 4.386, 13.126], [5.608, 1.663, 7.818], [7.376, 2.015, 13.142], [6.298, 7.531, 7.069], [3.12, 0.621, 18.794], [7.011, 0.993, 23.527], [8.032, 4.683, 19.254], [5.573, 0.992, 22.002], [6.935, 0.754, 17.661], [10.828, 4.487, 21.997], [6.685, 9.741, 21.715], [9.456, 4.486, 23.466], [4.159, 6.247, 21.522], [10.823, 0.991, 21.999], [10.56, 4.533, 19.824], [5.57, 7.993, 22.007], [4.157, 9.745, 21.519], [8.158, 9.74, 23.1], [9.417, 2.732, 21.514], [4.275, 6.352, 19.355], [8.161, 6.239, 23.1], [8.161, 2.736, 23.098], [4.274, 8.769, 14.509], [2.465, 8.543, 16.68], [4.2, 7.997, 23.479], [1.078, 4.507, 17.977], [0.927, 4.559, 15.949], [9.411, 6.242, 21.515], [4.402, 9.718, 19.426], [9.34, 9.74, 19.297], [1.759, 7.992, 23.527], [10.532, 6.351, 17.88], [2.908, 6.242, 23.104], [1.283, 1.193, 18.223], [6.694, 2.74, 21.706], [1.405, 0.806, 16.276], [10.557, 1.06, 19.88], [4.184, 2.553, 19.257], [1.444, 2.739, 21.706], [7.016, 4.488, 23.527], [2.819, 10.032, 15.46], [7.293, 4.659, 13.618], [8.198, 5.169, 16.3], [2.91, 2.739, 23.101], [10.545, 6.333, 13.883], [10.391, 2.729, 17.879], [1.437, 6.241, 21.714], [3.063, 8.147, 19.421], [1.435, 9.742, 21.713], [9.221, 6.314, 19.424], [2.906, 9.743, 23.103], [9.452, 7.992, 23.47], [7.686, 2.64, 17.771], [5.959, 1.003, 14.067], [4.201, 0.992, 23.476], [4.166, 2.738, 21.518], [9.01, 2.741, 19.351], [6.686, 6.242, 21.716], [1.764, 4.489, 23.527], [10.822, 7.992, 21.999], [5.577, 4.489, 22.003], [9.448, 2.613, 15.084], [8.045, 0.865, 19.521], [10.57, 7.924, 19.924], [9.407, 9.742, 21.513], [5.001, 4.426, 19.667], [5.39, 1.002, 19.885], [7.012, 7.991, 23.53], [2.346, 3.038, 18.659], [8.752, -0.162, 17.391], [1.759, 0.995, 23.528], [8.07, 7.984, 19.031], [1.488, 7.836, 18.224], [0.605, 9.689, 18.262], [4.205, 4.49, 23.472], [9.451, 0.986, 23.472], [9.398, 4.749, 14.452], [5.062, 2.411, 17.488], [2.6, 5.861, 18.343], [5.967, 10.25, 12.497], [6.63, 4.558, 17.37], [7.251, 4.953, 11.971], [9.231, 0.23, 13.373], [5.516, 7.983, 19.977], [6.49, 7.994, 18.636], [5.794, 6.581, 18.047], [1.504, 6.601, 13.611], [4.25, 0.966, 15.298], [2.336, 7.705, 12.838], [2.599, 5.693, 14.252], [4.473, 7.009, 13.624], [5.882, 9.495, 18.059], [3.225, 3.42, 15.608], [4.41, 2.47, 15.926], [7.092, 0.54, 15.623], [9.62, 0.674, 15.384]]}, "run_times": ["melt and quench of 2 cells with the learned potential PET-MAD, 64 runs (164 atoms): 2,115 to 5,025 s each on 4 vCPUs (AMD EPYC, Intel Xeon).", "r²SCAN relaxation, 128 runs (164 atoms): 393 to 2,494 s each on 16 vCPUs (AMD EPYC, Intel Xeon).", "HSE06 single point, 4 runs (164 atoms): 397 to 763 s each on 16 vCPUs (AMD EPYC)."]}